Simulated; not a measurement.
{"formula": "Ti2CrGe2", "space_group": "P4/mbm", "property": "Bader charges", "method": {"name": "r²SCAN, with Bader's analysis of the density", "program": "our DFT code", "known_error": "In our tests on over 100 crystals, our DFT code's and VASP's mean charges of an element differed by 0.01 e in the median, and by about 0.3 e at most, in perchlorates, where our DFT code's match a calculation with all the electrons."}, "notes": ["A Bader charge is not an oxidation state: in a salt it's usually smaller, and in an alloy it also counts how the atoms share the space.", "Our own script averages the atoms' charges, and gives any maximum of the density on a bond between two like atoms of a non-metal or metalloid to those atoms.", "Electrons between the atoms, as in an electride, count as an atom's unless the density has a maximum there.", "The remaining notes are on the crystal's structure and ground state.", "r²SCAN puts the magnetic metals Cr, Fe and Co too low in energy beside many of their compounds, so one that has been made can seem unstable, most of all where that element is among its competing phases.", "r²SCAN can give a metal moments that are too large, or that the real one lacks, and can choose the wrong order."], "structure": {"cell": {"a": 6.513, "c": 3.662}, "sites": [["Ti", "4g", 0.1675, 0.6675, 0], ["Cr", "2b", 0, 0, 0.5], ["Ge", "4h", 0.3634, 0.8634, 0.5]], "relaxed_in": "r²SCAN", "starting_structure": "a calculated one from the Alexandria database"}, "values": {"mean_charges_e": {"Ti": 1.24, "Cr": 0.33, "Ge": -1.41}, "mean_basin_volumes_Å3": {"Ti": 11.2, "Cr": 14.6, "Ge": 20.3}}, "ground_state": {"method": "r²SCAN", "program": "our DFT code", "energy_above_hull_meV_per_atom": 58, "magnetic_order": "ferrimagnetic"}, "run_times": {"this_property": ["Our DFT code, r²SCAN single point with Bader charges (10 atoms, 576 k-points, spin-polarised): 1.7 min on 4 vCPUs (AMD EPYC)."]}}